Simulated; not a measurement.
{"formula": "BaSc(BO3)2", "space_group": "C2/c", "property": "Bader charges", "method": {"name": "r²SCAN, with Bader's analysis of the density", "program": "our DFT code", "known_error": "In our tests on over 100 crystals, our DFT code's and VASP's mean charges of an element differed by 0.01 e in the median, and by about 0.3 e at most, in perchlorates, where our DFT code's match a calculation with all the electrons."}, "notes": ["Sites are numbered by element in the order of the structure's list, and are given only where an element's atoms differ by 0.05 e or more.", "A Bader charge is not an oxidation state: in a salt it's usually smaller, and in an alloy it also counts how the atoms share the space.", "Our own script averages the atoms' charges, and gives any maximum of the density on a bond between two like atoms of a non-metal or metalloid to those atoms.", "The remaining notes are on the crystal's structure and ground state.", "By the formula's charges, its anions' p bands have holes, which r²SCAN tends to spread too far. A real crystal would probably trap those, on single anions or between two, and so have a wider gap.", "r²SCAN can choose the wrong magnetic order, or give one to a crystal that really has none."], "structure": {"cell": {"a": 8.556, "b": 9.672, "c": 6.824, "beta": 108.71}, "sites": [["Ba", "4e", 0, 0.1201, 0.25], ["Sc", "4e", 0, 0.6875, 0.25], ["B", "8f", 0.2108, 0.4109, 0.2061], ["O", "8f", 0.0971, 0.3289, 0.0693], ["O", "8f", 0.1389, 0.1421, 0.6819], ["O", "8f", 0.1789, 0.4527, 0.7274]], "relaxed_in": "r²SCAN", "starting_structure": "a calculated one from the Alexandria database"}, "values": {"mean_charges_e": {"Ba": 1.66, "Sc": 2.19, "B": 2.42, "O": -1.45}, "charges_of_unlike_sites_e": {"O1": -1.41, "O2": -1.52, "O3": -1.41}, "mean_basin_volumes_Å3": {"Ba": 24.5, "Sc": 8.5, "B": 1.6, "O": 16.2}}, "ground_state": {"method": "r²SCAN", "program": "our DFT code", "energy_above_hull_meV_per_atom": 110, "magnetic_order": "ferromagnetic", "kind_of_order_is_decided_in_this_method": false}, "run_times": {"this_property": ["Our DFT code, r²SCAN single point with Bader charges (20 atoms, 144 k-points, spin-polarised): 47 s on 16 vCPUs (Intel Xeon)."]}}